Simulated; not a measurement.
{"series": "Core levels after adsorption of compounds of Co on Ru(0001), with a quarter layer of O in hcp hollows (2×2)", "what_changes": "the ligands", "about": "These values are gathered from the members' own records, and the series may have further members that aren't given here. A pair of members is compared in the methods that have both. The methods disagree on it if two put it in opposite orders, each by more than any stated margin, and it's otherwise too close to tell if one is within that margin. Signs are counted likewise. A percentage is null where the mean size is within the margin. Agreement between methods doesn't show that they're right.", "quantities": [{"quantity": "Co 2p3/2 binding energy from the Fermi level, in eV", "methods_and_checks": ["Plane-wave PAW DFT in VASP 6.6.1, as the difference of total energies with and without a core hole, corrected on a surface for the hole's periodic images. Each functional takes the same structure, which r²SCAN+rVV10 in our DFT code relaxed, mostly from a learned potential's proposal. Each element's binding energies are tied to one measured line, so the functionals' agreement on their size shows little, and it's their changes between members that test them. The runs have a frozen core, and on our test molecules r²SCAN's 2p shifts of Al, Si, P and S were on average 6 to 7% larger than all-electron PySCF's, by up to 0.6 eV, and some metals' were off by as large a share or more. A small shift whose initial- and final-state parts nearly cancel can be off by a larger one. A member with unlike atoms of an element gives the sort that its note names. Unless the quantity names an element, that atom can be of another element from one member to the next, as the one that binds comes first. Outside metals each face has its own zero, its vacuum level, so a change of binding energy between faces includes that of their potentials, and spectra wouldn't show it as it stands. Members can differ in their site and coverage, and their own records have the known errors."], "members": [{"member": "Co(CO)3(NO)", "note": "2p3/2 of Co in Co(CO)3(NO), bonded to N and 3 C, and to 3 Ru of the surface; its sort is unchecked against measurements", "r²SCAN": 779.85, "RPBE": 779.86, "PBEsol": 779.87}, {"member": "CoCp(CO)2", "note": "2p3/2 of Co in CoCp(CO)2, bonded to 7 C, and to 2 Ru of the surface; its sort is unchecked against measurements", "r²SCAN": 779.18, "RPBE": 779.18, "PBEsol": 779.21}, {"member": "CoCp2", "note": "2p3/2 of Co in CoCp2, bonded to 10 C; its sort is unchecked against measurements", "r²SCAN": 779.52, "RPBE": 779.47, "PBEsol": 779.48}], "agreement": {"margin": 0.1, "all methods": {"on_each_member's_sign": {"agree": 3, "disagree": 0}, "on_each_pair's_order": {"agree": 3, "disagree": 0}}, "RPBE against r²SCAN": {"on_each_member's_sign": {"agree": 3, "disagree": 0}, "on_each_pair's_order": {"agree": 3, "disagree": 0}, "mean_difference": -0.0133, "mean_absolute_difference_as_percent_of_the_mean_size": 0.0, "mean_absolute_difference_in_changes_between_members_as_percent_of_their_mean_size": 9.0}, "PBEsol against r²SCAN": {"on_each_member's_sign": {"agree": 3, "disagree": 0}, "on_each_pair's_order": {"agree": 3, "disagree": 0}, "mean_difference": 0.00333, "mean_absolute_difference_as_percent_of_the_mean_size": 0.0, "mean_absolute_difference_in_changes_between_members_as_percent_of_their_mean_size": 10.4}}}, {"quantity": "shift of the named atom's line from the free molecule's, in eV", "methods_and_checks": ["Plane-wave PAW DFT in VASP 6.6.1, as the difference of total energies with and without a core hole, corrected on a surface for the hole's periodic images. Each functional takes the same structure, which r²SCAN+rVV10 in our DFT code relaxed, mostly from a learned potential's proposal. Each element's binding energies are tied to one measured line, so the functionals' agreement on their size shows little, and it's their changes between members that test them. The runs have a frozen core, and on our test molecules r²SCAN's 2p shifts of Al, Si, P and S were on average 6 to 7% larger than all-electron PySCF's, by up to 0.6 eV, and some metals' were off by as large a share or more. A small shift whose initial- and final-state parts nearly cancel can be off by a larger one. A member with unlike atoms of an element gives the sort that its note names. Unless the quantity names an element, that atom can be of another element from one member to the next, as the one that binds comes first. Outside metals each face has its own zero, its vacuum level, so a change of binding energy between faces includes that of their potentials, and spectra wouldn't show it as it stands. Members can differ in their site and coverage, and their own records have the known errors."], "members": [{"member": "Co(CO)3(NO)", "note": "2p3/2 of Co in Co(CO)3(NO), bonded to N and 3 C, and to 3 Ru of the surface; counted from free Co(CO)3(NO)'s Co bonded to N and 3 C; its sort is unchecked against measurements", "r²SCAN": -2.71, "RPBE": -2.69, "PBEsol": -2.52}, {"member": "CoCp(CO)2", "note": "2p3/2 of Co in CoCp(CO)2, bonded to 7 C, and to 2 Ru of the surface; counted from free CoCp(CO)2's Co bonded to 7 C; its sort is unchecked against measurements", "r²SCAN": -2.09, "RPBE": -2.13, "PBEsol": -1.92}], "agreement": {"margin": 0.1, "all methods": {"on_each_member's_sign": {"agree": 2, "disagree": 0}, "on_each_pair's_order": {"agree": 1, "disagree": 0}}, "RPBE against r²SCAN": {"on_each_member's_sign": {"agree": 2, "disagree": 0}, "on_each_pair's_order": {"agree": 1, "disagree": 0}, "mean_difference": -0.01, "mean_absolute_difference_as_percent_of_the_mean_size": 1.3, "mean_absolute_difference_in_changes_between_members_as_percent_of_their_mean_size": 9.7}, "PBEsol against r²SCAN": {"on_each_member's_sign": {"agree": 2, "disagree": 0}, "on_each_pair's_order": {"agree": 1, "disagree": 0}, "mean_difference": 0.18, "mean_absolute_difference_as_percent_of_the_mean_size": 7.5, "mean_absolute_difference_in_changes_between_members_as_percent_of_their_mean_size": 3.2}}}, {"quantity": "O 1s binding energy from the Fermi level, in eV", "methods_and_checks": ["Plane-wave PAW DFT in VASP 6.6.1, as the difference of total energies with and without a core hole, corrected on a surface for the hole's periodic images. Each functional takes the same structure, which r²SCAN+rVV10 in our DFT code relaxed, mostly from a learned potential's proposal. Each element's binding energies are tied to one measured line, so the functionals' agreement on their size shows little, and it's their changes between members that test them. The runs have a frozen core, and on our test molecules r²SCAN's 2p shifts of Al, Si, P and S were on average 6 to 7% larger than all-electron PySCF's, by up to 0.6 eV, and some metals' were off by as large a share or more. A small shift whose initial- and final-state parts nearly cancel can be off by a larger one. A member with unlike atoms of an element gives the sort that its note names. Unless the quantity names an element, that atom can be of another element from one member to the next, as the one that binds comes first. Outside metals each face has its own zero, its vacuum level, so a change of binding energy between faces includes that of their potentials, and spectra wouldn't show it as it stands. Members can differ in their site and coverage, and their own records have the known errors."], "members": [{"member": "Co(CO)3(NO)", "note": "1s of O in Co(CO)3(NO), bonded to C, and to Ru of the surface; its sort is unchecked against measurements", "r²SCAN": 530.97, "RPBE": 530.99, "PBEsol": 531.13}, {"member": "CoCp(CO)2", "note": "1s of O in CoCp(CO)2, bonded to C, and to Ru of the surface; its sort is unchecked against measurements", "r²SCAN": 530.98, "RPBE": 530.99, "PBEsol": 531.13}], "agreement": {"margin": 0.1, "all methods": {"on_each_member's_sign": {"agree": 2, "disagree": 0}, "on_each_pair's_order": {"agree": 0, "disagree": 0, "too_close_to_tell": 1}}, "RPBE against r²SCAN": {"on_each_member's_sign": {"agree": 2, "disagree": 0}, "on_each_pair's_order": {"agree": 0, "disagree": 0, "too_close_to_tell": 1}, "mean_difference": 0.015, "mean_absolute_difference_as_percent_of_the_mean_size": 0.0, "mean_absolute_difference_in_changes_between_members_as_percent_of_their_mean_size": null}, "PBEsol against r²SCAN": {"on_each_member's_sign": {"agree": 2, "disagree": 0}, "on_each_pair's_order": {"agree": 0, "disagree": 0, "too_close_to_tell": 1}, "mean_difference": 0.155, "mean_absolute_difference_as_percent_of_the_mean_size": 0.0, "mean_absolute_difference_in_changes_between_members_as_percent_of_their_mean_size": null}}}, {"quantity": "C 1s binding energy from the Fermi level, in eV", "methods_and_checks": ["Plane-wave PAW DFT in VASP 6.6.1, as the difference of total energies with and without a core hole, corrected on a surface for the hole's periodic images. Each functional takes the same structure, which r²SCAN+rVV10 in our DFT code relaxed, mostly from a learned potential's proposal. Each element's binding energies are tied to one measured line, so the functionals' agreement on their size shows little, and it's their changes between members that test them. The runs have a frozen core, and on our test molecules r²SCAN's 2p shifts of Al, Si, P and S were on average 6 to 7% larger than all-electron PySCF's, by up to 0.6 eV, and some metals' were off by as large a share or more. A small shift whose initial- and final-state parts nearly cancel can be off by a larger one. A member with unlike atoms of an element gives the sort that its note names. Unless the quantity names an element, that atom can be of another element from one member to the next, as the one that binds comes first. Outside metals each face has its own zero, its vacuum level, so a change of binding energy between faces includes that of their potentials, and spectra wouldn't show it as it stands. Members can differ in their site and coverage, and their own records have the known errors."], "members": [{"member": "Co(CO)3(NO)", "note": "1s of C in Co(CO)3(NO), bonded to O and Co, and to 3 Ru of the surface; its sort is unchecked against measurements", "r²SCAN": 285.41, "RPBE": 285.4, "PBEsol": 285.61}, {"member": "CoCp(CO)2", "note": "1s of C in CoCp(CO)2, bonded to O and Co, and to 3 Ru of the surface; its sort is unchecked against measurements", "r²SCAN": 285.4, "RPBE": 285.4, "PBEsol": 285.6}, {"member": "CoCp2", "note": "1s of C in CoCp2, bonded to H, 2 C and Co, and to Ru of the surface; its sort is unchecked against measurements", "r²SCAN": 284.94, "RPBE": 284.9, "PBEsol": 285.02}], "agreement": {"margin": 0.1, "all methods": {"on_each_member's_sign": {"agree": 3, "disagree": 0}, "on_each_pair's_order": {"agree": 2, "disagree": 0, "too_close_to_tell": 1}}, "RPBE against r²SCAN": {"on_each_member's_sign": {"agree": 3, "disagree": 0}, "on_each_pair's_order": {"agree": 2, "disagree": 0, "too_close_to_tell": 1}, "mean_difference": -0.0167, "mean_absolute_difference_as_percent_of_the_mean_size": 0.0, "mean_absolute_difference_in_changes_between_members_as_percent_of_their_mean_size": 8.5}, "PBEsol against r²SCAN": {"on_each_member's_sign": {"agree": 3, "disagree": 0}, "on_each_pair's_order": {"agree": 2, "disagree": 0, "too_close_to_tell": 1}, "mean_difference": 0.16, "mean_absolute_difference_as_percent_of_the_mean_size": 0.1, "mean_absolute_difference_in_changes_between_members_as_percent_of_their_mean_size": 25.5}}}, {"quantity": "shift from the substrate's own line, of a surface atom that the species has changed, in eV", "methods_and_checks": ["Plane-wave PAW DFT in VASP 6.6.1, as the difference of total energies with and without a core hole, corrected on a surface for the hole's periodic images. Each functional takes the same structure, which r²SCAN+rVV10 in our DFT code relaxed, mostly from a learned potential's proposal. Each element's binding energies are tied to one measured line, so the functionals' agreement on their size shows little, and it's their changes between members that test them. The runs have a frozen core, and on our test molecules r²SCAN's 2p shifts of Al, Si, P and S were on average 6 to 7% larger than all-electron PySCF's, by up to 0.6 eV, and some metals' were off by as large a share or more. A small shift whose initial- and final-state parts nearly cancel can be off by a larger one. A member with unlike atoms of an element gives the sort that its note names. Unless the quantity names an element, that atom can be of another element from one member to the next, as the one that binds comes first. Outside metals each face has its own zero, its vacuum level, so a change of binding energy between faces includes that of their potentials, and spectra wouldn't show it as it stands. Members can differ in their site and coverage, and their own records have the known errors."], "members": [{"member": "Co(CO)3(NO)", "note": "3d5/2 of surface Ru bonded to 9 Ru, and to C and O of the species; its sort is unchecked against measurements", "r²SCAN": -0.2, "RPBE": -0.19, "PBEsol": -0.17}, {"member": "CoCp(CO)2", "note": "3d5/2 of surface Ru bonded to O and 9 Ru, and to 2 C of the species; its sort is unchecked against measurements", "r²SCAN": 0.2, "RPBE": 0.2, "PBEsol": 0.2}, {"member": "CoCp2", "note": "3d5/2 of surface Ru bonded to H and 9 Ru, and to C of the species; its sort is unchecked against measurements", "r²SCAN": -0.36, "RPBE": -0.34, "PBEsol": -0.32}], "agreement": {"margin": 0.1, "all methods": {"on_each_member's_sign": {"agree": 3, "disagree": 0}, "on_each_pair's_order": {"agree": 3, "disagree": 0}}, "RPBE against r²SCAN": {"on_each_member's_sign": {"agree": 3, "disagree": 0}, "on_each_pair's_order": {"agree": 3, "disagree": 0}, "mean_difference": 0.01, "mean_absolute_difference_as_percent_of_the_mean_size": 3.9, "mean_absolute_difference_in_changes_between_members_as_percent_of_their_mean_size": 3.6}, "PBEsol against r²SCAN": {"on_each_member's_sign": {"agree": 3, "disagree": 0}, "on_each_pair's_order": {"agree": 3, "disagree": 0}, "mean_difference": 0.0233, "mean_absolute_difference_as_percent_of_the_mean_size": 9.2, "mean_absolute_difference_in_changes_between_members_as_percent_of_their_mean_size": 7.1}}}]}